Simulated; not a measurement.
{"title": "Mg (adatom) + Ga (top layer) → Mg (top layer) + Ga (adatom), on GaN(10-10), with its path", "sort": "an adatom's exchange into the top layer", "process": "epitaxy on GaN from the vapour, or its doping, pretreatment or contamination", "equation": "Mg (adatom) + Ga (top layer) → Mg (top layer) + Ga (adatom)", "surface": "GaN(10-10): the unreconstructed m-plane. It is clean. Before the step it holds one adatom, in the lowest place that was found outside the top layer. The displaced atom ends wherever the lowest path that was found leaves it, which needn't be its own lowest place.", "series": [{"series": "an adatom's exchange into the top layer, as the dopant changes (its sublattice: cation sites; crystal: GaN; face: (10-10); cover: none)", "what_changes": "the dopant", "here": "Mg"}, {"series": "an adatom's exchange into the top layer, as the crystal changes (dopant: Mg; its sublattice: cation sites; face: (10-10); cover: none)", "what_changes": "the crystal", "here": "GaN"}, {"series": "an adatom's exchange into the top layer, as the face changes (dopant: Mg; its sublattice: cation sites; crystal: GaN; cover: none)", "what_changes": "the face", "here": "(10-10)"}], "method": {"slab": "The slab has 6 atomic layers, and was built at the bulk's r²SCAN+rVV10 lattice constants. Its lowest two layers are held, as is the underside's ending of H. The top's reconstruction and cover were chosen, and weren't tested against others. For this record DFT relaxed all but the 48 held atoms of the slab's 113 (Ga₄₈MgN₄₈H₁₆), in a periodic cell of 12.71 by 10.35 Å at 90° (1.32 nm²) that is 22.5 Å high.", "dft": "Plane-wave PAW DFT in our DFT code, with a cutoff of 510 eV (around which the plane waves fade out), a 2×2 mesh of k-points shifted from Γ by 0.5 and 0.5 of a step, Gaussian smearing of 0.02 eV and a dipole correction. Structures were converged on r²SCAN+rVV10's own forces, to 0.03 eV/Å unless a doubt says otherwise, by our optimiser, in which a learned potential only chooses the next point. Each energy is then a single point with a search for lower electronic states, magnetic ones included. The values in HSE06-D3(BJ), rev-vdW-DF2, RPBE and ωB97M-V are such single points on r²SCAN+rVV10's structures, and not those methods' own minima or saddles. RPBE has no dispersion term, so can put a state that dispersion binds, as it does a large adsorbed molecule, far too high.", "search": "Paths were searched with the potential PET-MAD (PET-MAD-S 1.6, learned from r²SCAN without spin), with D3(BJ) added. It relaxed 30 chains of images to 6 given ends, and found 29 paths, repeats included. 3 of the lowest paths were then tried in DFT. The record gives one that runs downhill from the gas if there is one, and otherwise the lowest, preferring those without side reactions. Each saddle has a negative curvature in DFT, and was followed down on both sides. A lower path, or another reaction altogether, may exist.", "zero_point_terms": "They are harmonic, from the vibrations of 6 atoms at and around the reacting bonds, with all the others held. Each is for r²SCAN+rVV10's own states, and needn't suit a method whose value is between others.", "warnings": "The optimiser's points go through the program's interface for dynamics, which can warn of a trajectory's energy whenever the search jumps to an unrelated structure. A real change of electronic state at a given structure shows against its single point, and is then listed as a doubt."}, "known_errors": ["This sort of step hasn't been checked against measurements. Where 17 of our saddles' energies from the gas were set against experiments, mostly for small molecules on silicon and metals, r²SCAN+rVV10 was off by 0.38 eV on average (70% of their mean size), and too low in 16. On the same structures the error was 0.30 eV (55%) in rev-vdW-DF2, 0.28 eV (51%) in RPBE.", "In 94 random steps of this kind, a second search with two to four times the tries found a path more than 0.1 eV lower, or one with no barrier, in 6, where barriers averaged 1.0 eV. Six slower ones hadn't ended, and neither search can find a mechanism that wasn't among its routes.", "On our structures, mostly of non-metals, VASP's single points repeated 133 of r²SCAN+rVV10's barriers to 0.008 eV on average (1% of their mean size), and 159 reaction energies to 0.012 eV (1%). A finer k-mesh moved such values by under 0.01 eV on average (under 1%), and by 0.17 eV at most.", "Energies are electronic ones, extrapolated to no smearing, with no zero-point, thermal or entropy terms and no spin–orbit coupling. They hold for this slab and coverage, and the slab's size wasn't varied for this case."], "reacting_bonds": {"site_and_mechanism": "the Mg adatom takes a top Ga atom's place, and pushes it out onto the surface"}, "outcome": "One saddle was found on the path.", "values": [{"quantity": "barrier", "definition": "The energy of the saddle less that of the surface before the step.", "eV": {"r²SCAN+rVV10": 0.67, "HSE06-D3(BJ)": 0.72, "rev-vdW-DF2": 0.69, "RPBE": 0.66, "ωB97M-V": 0.68}, "agreement": "The slab's 4 methods with dispersion span 0.05 eV, or 7% of r²SCAN+rVV10's value.", "zero_point_term_to_add_eV": {"r²SCAN+rVV10": -0.02}}, {"quantity": "reverse barrier", "definition": "The energy of the saddle less that of the path's end.", "eV": {"r²SCAN+rVV10": 1.64, "HSE06-D3(BJ)": 1.76, "rev-vdW-DF2": 1.68, "RPBE": 1.7, "ωB97M-V": 1.8}, "agreement": "The slab's 4 methods with dispersion span 0.16 eV, or 10% of r²SCAN+rVV10's value.", "zero_point_term_to_add_eV": {"r²SCAN+rVV10": -0.03}}, {"quantity": "reaction energy", "definition": "The energy of the path's end less that of the surface before the step. It's negative where the step releases energy. The product is the minimum in which this path ends, and may not be the lowest.", "eV": {"r²SCAN+rVV10": -0.97, "HSE06-D3(BJ)": -1.04, "rev-vdW-DF2": -0.99, "RPBE": -1.04, "ωB97M-V": -1.12}, "agreement": "The slab's 4 methods with dispersion agree on the sign, and span 0.15 eV, or 15% of r²SCAN+rVV10's value. RPBE, without dispersion, has the same sign as r²SCAN+rVV10.", "zero_point_term_to_add_eV": {"r²SCAN+rVV10": 0.01}}], "rate_constants": {"about": "log₁₀ of rates in s⁻¹ over one saddle at one site, by harmonic transition-state theory. Each takes its method's energies, and r²SCAN+rVV10's quantum vibrations of the atoms that the zero-point terms cover, with those under 50 cm⁻¹ raised to that. The spread is that of the methods with dispersion. It isn't the whole error, since tunnelling, other paths, anharmonic motion and the other atoms' entropy are left out. None is given where a barrier is too low for the theory, or from a molecule that the method binds by under 3kT. They haven't been checked against measurements, and aren't rates of growth or etching.", "tables": [{"of": "From the surface before the step over the saddle.", "rates": [{"celsius": 700, "log10_per_second": {"r²SCAN+rVV10": 9.3, "HSE06-D3(BJ)": 9.1, "rev-vdW-DF2": 9.2, "RPBE": 9.4, "ωB97M-V": 9.3}, "spread_in_decades": 0.2}, {"celsius": 900, "log10_per_second": {"r²SCAN+rVV10": 9.9, "HSE06-D3(BJ)": 9.7, "rev-vdW-DF2": 9.8, "RPBE": 10.0, "ωB97M-V": 9.9}, "spread_in_decades": 0.2}, {"celsius": 1100, "log10_per_second": {"r²SCAN+rVV10": 10.3, "HSE06-D3(BJ)": 10.2, "rev-vdW-DF2": 10.3, "RPBE": 10.4, "ωB97M-V": 10.3}, "spread_in_decades": 0.1}]}, {"of": "Backwards from the path's end over the saddle.", "rates": [{"celsius": 700, "log10_per_second": {"r²SCAN+rVV10": 3.9, "HSE06-D3(BJ)": 3.3, "rev-vdW-DF2": 3.7, "RPBE": 3.6, "ωB97M-V": 3.1}, "spread_in_decades": 0.8}, {"celsius": 900, "log10_per_second": {"r²SCAN+rVV10": 5.4, "HSE06-D3(BJ)": 4.8, "rev-vdW-DF2": 5.2, "RPBE": 5.1, "ωB97M-V": 4.7}, "spread_in_decades": 0.7}, {"celsius": 1100, "log10_per_second": {"r²SCAN+rVV10": 6.4, "HSE06-D3(BJ)": 5.9, "rev-vdW-DF2": 6.2, "RPBE": 6.2, "ωB97M-V": 5.8}, "spread_in_decades": 0.6}]}]}, "notes": ["HSE06-D3(BJ)'s values are less sure, since the program warned of the path's end (dispersion reference change)."], "states": {"about": "All of these are r²SCAN+rVV10's, unless a key names another method. An atom's number is its place in the cell, and a bonded neighbour is any atom within about 1.3 times the sum of the covalent radii, which at a saddle can be a mere contact. Energies count from the surface before the step, with any arriving gas far away. An imaginary wavenumber is from DFT's curvature along a direction that the optimiser's model gave, so its size is a lower limit. A slab's gap and edges are those of the whole thin slab at its k-points, surface states and underside included, so they aren't the material's own. Those points omit Γ, so they can overstate even the slab's gap, and serve only to compare states. The dipole is the whole cell's, and is positive where its positive end is on top.", "in_order": [{"state": "the surface before the step", "is": "a minimum", "energy_eV": 0.0, "bonded_neighbours_Å": {"Ga2": "N6 1.86, N23 2.05, N22 2.05, Mg113 2.62", "Mg113": "N14 2.02, Ga2 2.62, Ga18 3.06, Ga19 3.06"}, "bader_charges_e": {"Ga2": 0.78, "Mg113": 1.16}, "gap_eV": {"r²SCAN+rVV10": 1.81, "HSE06-D3(BJ)": 2.36}, "band_edges_from_the_vacuum_eV": {"r²SCAN+rVV10": {"highest_filled": -4.6, "lowest_empty": -2.8}, "HSE06-D3(BJ)": {"highest_filled": -4.82, "lowest_empty": -2.46}}, "dipole_e_Å": 0.51}, {"state": "the path's start", "is": "a minimum", "energy_eV": 0.0}, {"state": "the saddle", "is": "a saddle", "energy_eV": 0.67, "imaginary_wavenumber_per_cm": 94, "bonded_neighbours_Å": {"Ga2": "N6 1.81, Mg113 2.42, Ga27 2.93, Ga26 3.07", "Mg113": "N14 1.98, N22 2.24, Ga2 2.42"}, "bader_charges_e": {"Ga2": 0.44, "Mg113": 1.61}, "gap_eV": {"r²SCAN+rVV10": 2.45, "HSE06-D3(BJ)": 3.12}, "dipole_e_Å": 0.49, "other_bonds_since_the_reactants": "N22–Mg113 formed, and Ga2–N22 and Ga2–N23 parted"}, {"state": "the path's end", "is": "a minimum", "energy_eV": -0.97, "bonded_neighbours_Å": {"Ga2": "N6 1.89, Ga27 3.08, Ga26 3.08, Ga10 3.12", "Mg113": "N22 1.99, N23 1.99, N6 2.02"}, "bader_charges_e": {"Ga2": 0.59, "Mg113": 1.7}, "gap_eV": {"r²SCAN+rVV10": 2.28, "HSE06-D3(BJ)": 3.0}, "dipole_e_Å": 0.38, "other_bonds_since_the_reactants": "Ga2–Ga10, N6–Mg113, N22–Mg113 and N23–Mg113 formed, and Ga2–N22, Ga2–N23, Ga2–Mg113 and N14–Mg113 parted"}]}, "structures": {"about": "Positions in Å of the reacting groups and the atoms that hold them, with the vacuum along +z. The slab is periodic in its plane, so two bonded atoms may be printed a cell apart. The minima and saddles are r²SCAN+rVV10's.", "the path's start": "Ga2 4.77 2.67 14.08; N6 4.77 4.53 13.90; Ga10 4.77 -2.51 13.61; N14 4.77 -0.69 13.94; Ga18 3.15 -0.01 13.02; Ga19 6.38 -0.01 13.03; N22 3.20 1.92 12.99; N23 6.33 1.92 13.00; Ga26 3.20 5.10 13.08; Ga27 6.33 5.10 13.08; Mg113 4.75 0.51 15.57", "the saddle": "Ga2 4.98 3.26 14.72; N6 4.81 4.91 13.99; Ga10 4.76 -2.52 13.63; N14 4.72 -0.68 13.85; Ga18 3.07 -0.11 12.87; Ga19 6.37 0.03 13.04; N22 3.16 1.82 13.08; N23 6.32 1.96 13.07; Ga26 3.19 5.14 13.08; Ga27 6.39 5.19 13.03; Mg113 4.24 0.97 14.85", "the path's end": "Ga2 4.77 5.54 15.64; N6 4.77 4.58 14.02; Ga10 4.77 -2.40 13.66; N14 4.77 -0.60 13.87; Ga18 3.15 -0.01 13.06; Ga19 6.38 -0.01 13.06; N22 3.12 1.91 12.97; N23 6.41 1.91 12.97; Ga26 3.16 5.13 13.04; Ga27 6.37 5.13 13.04; Mg113 4.77 2.56 13.87"}, "run_times": ["relaxations with the learned potential PET-MAD and D3(BJ), 5 runs (113 atoms): 50 to 74 s each on 8 vCPUs (AMD EPYC, Intel Xeon).", "r²SCAN+rVV10 relaxation in our DFT code, with the learned potential PET-MAD choosing the steps, 7 runs (113 atoms): 51 to 462 s each on 16 vCPUs (AMD EPYC).", "r²SCAN+rVV10 single point in our DFT code, with a search for lower electronic states, 10 runs (113 atoms): 94 to 362 s each on 16 vCPUs (AMD EPYC).", "search for the step's paths with the learned potential PET-MAD and D3(BJ) (113 atoms): 3,634 s on 16 vCPUs (AMD EPYC).", "r²SCAN+rVV10 search for saddles and their ends in our DFT code, with the learned potential PET-MAD choosing the steps (113 atoms): 866 s on 16 vCPUs (AMD EPYC).", "rev-vdW-DF2 single point in our DFT code, with a search for lower electronic states (113 atoms): 72 s on 16 vCPUs (AMD EPYC).", "RPBE single point in our DFT code, with a search for lower electronic states (113 atoms): 88 s on 16 vCPUs (AMD EPYC).", "HSE06-D3(BJ) single point in our DFT code, with a search for lower electronic states (113 atoms): 26 s on one H200.", "ωB97M-V single point in our DFT code, with a search for lower electronic states (113 atoms): 64 s on one H200.", "rev-vdW-DF2 single points on 2 structures in our DFT code, with a search for lower electronic states (113 atoms): 128 s on 16 vCPUs (AMD EPYC).", "RPBE single points on 2 structures in our DFT code, with a search for lower electronic states (113 atoms): 111 s on 16 vCPUs (AMD EPYC).", "HSE06-D3(BJ) single points on 2 structures in our DFT code, with a search for lower electronic states (113 atoms): 51 s on one H200.", "ωB97M-V single points on 2 structures in our DFT code, with a search for lower electronic states (113 atoms): 119 s on one H200.", "r²SCAN+rVV10 force constants by finite differences in our DFT code, 3 runs (113 atoms): 408 to 452 s each on 16 vCPUs (AMD EPYC)."]}